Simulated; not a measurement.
{"formula": "Sc3Pt4Ga4", "space_group": "Immm", "property": "relaxed structure and formation energy", "method": {"name": "r²SCAN", "program": "our DFT code", "known_error": "On alloys and other crystals with few anions or none in our tests, it missed measured formation enthalpies by 0.05 eV per atom and volumes by 1.5% on average. Its competing phases and elements may have used any of our builds. Put on one zero, their energies agreed within 0.13 meV per atom in nine of ten, but about one magnetic run in fifty ended in another state."}, "notes": ["The values with spin–orbit coupling rest on a further run, with no atom moved. All the others leave it out. In our tests on six compounds, our DFT code and VASP differed by 0.01 eV per atom on average in the coupling's effect on the formation energy.", "The hull is built from a list of measured and predicted phases of these elements, in the same method. Most of those were relaxed by a learned potential and then loosely by DFT, which in a few left the potential's cell as it was.", "In our tests the cohesive energies of 22 transition metals missed by 0.4 eV per atom on average, and a compound carries its elements' errors in proportion.", "The states at the Fermi level are averaged over about 0.1 eV.", "A label such as Sc1 counts that element's sites, in the structure's order.", "The formation energy is relative to hcp Sc (ferromagnetic in r²SCAN, unlike the real metal; the moments lower that metal by about 40 meV per Sc atom), fcc Pt and α-Ga.", "Our list of phases has no other structure of this formula, so none was compared."], "values": {"formation_energy_eV_per_atom": -1.005, "energy_above_hull_meV_per_atom": 93, "cohesive_energy_eV_per_atom": 5.2, "band_gap_eV": 0.0, "states_at_fermi_level_per_eV_per_atom": 0.59, "unenhanced_sommerfeld_coefficient_mJ_per_K2_per_mol_of_atoms": 1.4, "density_g_per_cm3": 10.31, "volume_Å3_per_atom": 17.49, "magnetic_order": "none", "formation_energy_with_spin_orbit_eV_per_atom": -0.993, "band_gap_with_spin_orbit_eV": 0.0, "states_at_fermi_level_with_spin_orbit_per_eV_per_atom": 0.53, "dimensions_of_bonding": 3, "is_polar": false, "nearest_neighbours_Å": {"Pt–Ga": 2.51, "Sc–Pt": 2.86}, "neighbours": {"Sc1": "6 Pt (4 at 2.86 and 2 at 3.30 Å), 8 Ga at 3.38 Å and 2 Sc at 3.61 Å", "Sc2": "6 Pt (4 at 2.86 and 2 at 2.91 Å), 4 Ga at 2.93 Å and 3 Sc (1 at 3.30 and 2 at 3.61 Å) [2 more Ga at 3.49 Å]", "Pt1": "2 Ga at 2.53 Å (148° apart), 6 Sc at 2.86 Å and 1 Pt at 2.95 Å", "Pt2": "6 Ga (4 at 2.51 and 2 at 2.64 Å) and 3 Sc (2 at 2.91 and 1 at 3.30 Å)", "Ga": "4 Pt (2 at 2.51, 1 at 2.53 and 1 at 2.64 Å), 4 Sc (2 at 2.93 and 2 at 3.38 Å) and 3 Ga (1 at 3.03 and 2 at 3.05 Å)"}, "lowest_mixture_of_other_formulas": [{"formula": "Sc4Pt7Ga6", "space_group": "Im-3m", "share_of_atoms": 0.515, "formation_energy_eV_per_atom": -1.093, "structure_is_from": "Alexandria"}, {"formula": "ScPtGa", "space_group": "Pnma", "share_of_atoms": 0.364, "formation_energy_eV_per_atom": -1.152, "structure_is_from": "the Materials Project"}, {"formula": "ScPtGa2", "space_group": "Cmcm", "share_of_atoms": 0.121, "formation_energy_eV_per_atom": -0.954, "structure_is_by_analogy": true}], "energy_above_that_mixture_meV_per_atom": 93}, "structure": {"cell": {"a": 3.611, "b": 7.374, "c": 14.453}, "sites": [["Sc", "2a", 0, 0, 0], ["Sc", "4j", 0.5, 0, 0.3858], ["Pt", "4h", 0, 0.1997, 0.5], ["Pt", "4i", 0, 0, 0.2282], ["Ga", "8l", 0, 0.2944, 0.3321]], "relaxed_in": "r²SCAN", "before_relaxation": {"source": "a calculated one from the Alexandria database", "space_group": "Immm", "cell": {"a": 3.567, "b": 7.463, "c": 14.775}, "sites": [["Sc", "2a", 0, 0, 0], ["Sc", "4j", 0.5, 0, 0.3878], ["Pt", "4h", 0, 0.2007, 0.5], ["Pt", "4i", 0, 0, 0.2319], ["Ga", "8l", 0, 0.2953, 0.3337]]}}, "notes_on_the_results": {"notes": ["DFT reaches this structure both by itself and after a learned potential has taken the relaxation's first steps. No distortion of lower symmetry was looked for, except any that an order of spins or orbitals brings, so the crystal may be unstable against one.", "No lower state came from starting with parallel or opposed spins. The first, coarse run had moments, which died in the relaxation."]}, "run_times": {"relaxation_and_ground_state": ["The learned potential PET-MAD, first guess at the structure, which DFT may not use (11 atoms): 15 s on 4 vCPUs (Intel Xeon).", "Our DFT code, r²SCAN single point, 8 runs (11 atoms): from 9 s (192 k-points, light settings) to 32 s (48 k-points, spin-polarised) on 4 vCPUs, summing to 2.3 min.", "Our DFT code, r²SCAN single point, 5 runs: from 12 s (11 atoms, 540 k-points) to 29 s (22 atoms, 120 k-points, spin-polarised, light settings) on 16 vCPUs (AMD EPYC), summing to 1.8 min.", "Our DFT code, r²SCAN relaxation, 3 runs (11 atoms): from 23 s (540 k-points, 5 steps) to 29 s (225 k-points, spin-polarised, 7 steps) on 16 vCPUs (AMD EPYC), summing to 79 s.", "Our DFT code, r²SCAN relaxation (11 atoms, 80 k-points, 4 steps): 18 s on 4 vCPUs (AMD EPYC).", "Our DFT code, r²SCAN single point with band energies (11 atoms, 288 k-points, bands at 193 k-points): 17 s on 16 vCPUs (AMD EPYC).", "Our DFT code, r²SCAN single point with density of states (11 atoms, 96 k-points, 768-point k-mesh for the density of states): 11 s on 16 vCPUs (AMD EPYC).", "Our DFT code, r²SCAN+SOC single point with density of states (11 atoms, 96 k-points, 768-point k-mesh for the density of states): 32 s on 16 vCPUs (AMD EPYC).", "Together these used 78 vCPU-minutes."]}}